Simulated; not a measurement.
{"formula": "NH4H2PO3", "space_group": "P2_1/c", "property": "Bader charges", "method": {"name": "r²SCAN+rVV10, with Bader's analysis of the density", "program": "our DFT code", "known_error": "In our tests on over 100 crystals, our DFT code's and VASP's mean charges of an element differed by 0.01 e in the median, and by about 0.3 e at most, in perchlorates, where our DFT code's match a calculation with all the electrons."}, "notes": ["Sites are numbered by element in the order of the structure's list, and are given only where an element's atoms differ by 0.05 e or more.", "A Bader charge is not an oxidation state: in a salt it's usually smaller, and in an alloy it also counts how the atoms share the space.", "Our own script averages the atoms' charges, and gives any maximum of the density on a bond between two like atoms of a non-metal or metalloid to those atoms.", "The remaining notes are on the crystal's structure and ground state.", "In a crystal of molecules, the gap in r²SCAN+rVV10 was typically 35 to 45% narrower than by G₀W₀ in our tests."], "structure": {"cell": {"a": 6.23, "b": 7.864, "c": 8.831, "beta": 121.23}, "sites": [["N", "4e", 0.1032, 0.1299, 0.3815], ["H", "4e", 0.0787, 0.587, 0.1912], ["H", "4e", 0.1292, 0.2428, 0.3341], ["H", "4e", 0.1543, 0.1417, 0.512], ["H", "4e", 0.2174, 0.0404, 0.371], ["H", "4e", 0.3233, 0.7293, 0.9472], ["H", "4e", 0.3275, 0.0643, 0.0958], ["P", "4e", 0.4235, 0.5947, 0.6742], ["O", "4e", 0.2598, 0.7276, 0.5238], ["O", "4e", 0.3026, 0.1032, 0.7678], ["O", "4e", 0.3626, 0.6179, 0.8174]], "relaxed_in": "r²SCAN+rVV10", "starting_structure": "a calculated one from the Materials Project"}, "values": {"mean_charges_e": {"N": -1.19, "H": 0.35, "P": 3.67, "O": -1.53}, "charges_of_unlike_sites_e": {"H1": 0.5, "H2": 0.51, "H3": 0.5, "H4": 0.52, "H5": 0.67, "H6": -0.6, "O1": -1.48, "O2": -1.55, "O3": -1.55}, "mean_basin_volumes_Å3": {"N": 14.8, "H": 3.6, "P": 3.7, "O": 17.4}}, "ground_state": {"method": "r²SCAN+rVV10", "program": "our DFT code", "energy_above_hull_meV_per_atom": 8, "magnetic_order": "none"}, "run_times": {"this_property": ["Our DFT code, r²SCAN+rVV10 single point with Bader charges (44 atoms, 120 k-points): 20 s on 16 vCPUs (AMD EPYC)."]}}